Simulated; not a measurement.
{"defect": "interstitial N", "place": "1.7 Å from the electrode's outer plane at interface 1", "stack": "monoclinic HfO₂(010) between TiN(001) electrodes with 3.7 more O per nm²", "series": ["Interstitial N, in a stack of monoclinic HfO₂(010) between TiN(001) electrodes with 3.7 more O per nm², by its depth", "Interstitials at interface 1, in a stack of monoclinic HfO₂(010) between TiN(001) electrodes with 3.7 more O per nm², by the element", "Interstitial N at the interface, for monoclinic HfO₂ between electrodes, by the electrode"], "model": "The clean cell has 296 atoms and an area of 107 Å², with sides of 10.6 and 10.7 Å. It repeats the electrode and the oxide with no vacuum, so it's a shorted capacitor with two interfaces, whose outer planes of metal are 21.8 Å apart. The electrode is 5 atomic planes of rock-salt TiN(001). It's strained by +2.5% and −3.0% in the plane, to fit the oxide, which has r²SCAN's lattice. The oxide has 4 O atoms beyond its formula for each interface. From interface 1 to 2, its planes of 8 cations have 12, 16, 16, 16, 16, 16, 16 and 12 O atoms before, between and after them. The learned potential PET-MAD annealed its faces from 2200 K, with springs that kept the electrode whole and the layers from mixing. r²SCAN took the lowest of 3 such stacks, tried 14 local disturbances on it (none of the last round lowered it by over 0.06 eV), and relaxed its atoms and period. It is one model, and a real interface has many structures. ", "method": "Plane-wave PAW DFT, with waves that fade out about a cutoff of 510 eV and end at 561, a shifted 2×2×1 k-mesh and 0.2 eV of Gaussian smearing, extrapolated to none. The meta-GGA r²SCAN relaxed all the atoms. The screened hybrid HSE06, the meta-GGA LAK and the GGA PBEsol are single points on its structures. Each functional's last run had a search for lower electronic states, and a free spin unless a note says otherwise. A hybrid gives the oxide the widest gap of these, and is the least suited to the metal. The learned potential PET-MAD tried it in 14 voids of this region, and relaxed 30 more starts around the best. r²SCAN relaxed 6 of the resulting forms. Before r²SCAN's lowest form was chosen, another learned potential relaxed 64 distortions of the best so far, and r²SCAN relaxed 3 of the new forms that it gave. The lattice is the clean stack's. Every formation energy includes r²SCAN's step to a 4×4×1 mesh, which is −0.11 eV. The oxide's band edges are its bulk's in the same functional, lined up by the potential at its inner atoms. The cell is neutral, so any charge on the defect comes from the electrodes, whose Fermi level sets it. Every value is for this cell's 9.4 × 10¹³ defects per cm², with no correction to a lone defect. Inside the oxide that density favours smaller charges, lowers a positive defect's levels and raises a negative one's. No value has vibrations or temperature.", "known_errors": "Against 10 measured barriers for electrons, in stacks with stoichiometric interfaces, HSE06 was 1.34 eV off on average (42% of their size), mostly too low. That failed our check, as it did no better between like cases than predicting no change. Against 8 measured barriers for electrons, in stacks with oxidised interfaces, HSE06 was 0.80 eV off on average (25% of their size), mostly too low. That failed our check, as it did no better between like cases than predicting no change. A defect's shift of the barrier had the measured sign in 9 of 9 cases in HSE06, as a median over sites, though 7 of those medians were under 0.1 eV. No formation energy or size of a shift was checked. Where this model's barriers differ from a real gate's, a defect inside the oxide can take another charge there, and its energy differs by about its charge times that. In r²SCAN, doubling the cell's area (at one k-point) lowered the formation energies of charged defects inside the oxide by 0.07 to 0.21 eV in HfO₂ (four cases, averaging 3.5% of their mean size) and by 0.4 to 0.5 eV in SiO₂ (three, 23%). It moved two in amorphous Al₂O₃ by −0.1 and +0.7 eV, the second of which had rebuilt the small cell's glass, and two at an interface by up to 0.06 eV. A harder search, from other random starts, agreed within 0.02 eV in 22 of 23 sampled cases, and lowered one O vacancy in a glass by 1.4 eV (23%). Both used only PET-MAD. Further starts from another learned potential lowered 5 of 50 cases by over 0.1 eV, by a median of 0.4 eV (19%) and up to 4.8, and the method says whether this case had those. No search annealed, so a lower form can still be missed, above all in a glass.", "conventions": "A formation energy exchanges atoms with N₂ molecules. Edges and peaks count from the Fermi level, and the near atoms' places from the defect, with z rising through the oxide from interface 1 to 2. The barrier runs from the Fermi level to the oxide's conduction edge. The bands' shift fades towards a far electrode because the two are shorted. The barrier's shift follows that of the bands back to the nearer interface, and a positive one raises the electrode's effective work function. A peak is one in the density of Kohn–Sham states on the oxide's atoms near the defect, between −5 and +2.8 eV, and isn't a charge transition level. An orbital of both spins that lay wholly on those atoms would count as two states.", "formation_energy_eV": {"HSE06": 1.41, "LAK": 1.45, "r²SCAN": 1.34, "PBEsol": 1.53}, "electron_barrier_of_the_clean_interface_eV": {"HSE06": 1.96, "LAK": 1.81, "r²SCAN": 1.71, "PBEsol": 1.47}, "shift_of_that_barrier_eV": {"HSE06": 0.09, "LAK": 0.04, "r²SCAN": 0.04, "PBEsol": 0.03}, "agreement_of_the_functionals": {"formation_energy": "the same sign in all, with a spread of 0.19 eV, or 13% of its mean size", "shift_of_the_barrier": "the same sign in all, with a spread of 0.06 eV"}, "relaxed_structure": {"r²SCAN": {"bonds_angstrom": {"N297": {"Ti118": 1.87, "Ti119": 1.94, "Hf130": 1.99}}, "new_bonds_between_host_atoms_angstrom": {"Ti105–O123": 2.38, "Hf129–O292": 2.1, "Hf132–O290": 2.31}, "broken_bonds_angstrom": {"Hf130–O292": 3.43}, "largest_move_of_a_host_atom_angstrom": {"within 5 Å": 0.97, "beyond": 0.28}, "near_atoms_angstrom": {"N297": [0.0, 0.0, 0.0], "Ti118": [1.04, 0.75, -1.37], "Ti119": [-1.25, -0.85, -1.21], "Hf130": [1.31, -0.64, 1.35], "O292": [-1.94, -1.32, 0.48], "N107": [-1.14, 1.17, -1.85], "N116": [0.68, -1.52, -1.84], "O123": [2.23, 1.08, 0.32], "O138": [0.05, -1.9, 2.33], "O289": [2.61, -1.9, 0.33], "O146": [-1.2, 0.92, 2.89], "O141": [1.49, 0.75, 2.86], "O124": [-3.11, 1.19, 0.27], "O128": [-1.16, 3.29, 0.24], "N106": [1.27, 2.81, -1.71], "N102": [3.04, 0.22, -1.84], "Hf136": [-2.23, 2.22, 1.78]}}}, "other_minima_without_the_electronic_search": {"r²SCAN": [{"eV_higher": 0.03, "bonded_to": "three Ti and one N"}, {"eV_higher": 0.62, "bonded_to": "two Ti, one Hf and one N"}, {"eV_higher": 0.69, "bonded_to": "two Hf, one O and one Ti"}, {"eV_higher": 0.97, "bonded_to": "two Hf, one O and one Ti"}, {"eV_higher": 1.03, "bonded_to": "two Ti and one N"}]}, "electrons": {"HSE06": {"oxide_edges_nearest_the_defect_in_the_clean_stack_eV": {"valence": -3.72, "conduction": 1.96}, "those_edges_as_the_layer_of_defects_shifts_them_eV": {"valence": -3.61, "conduction": 2.07}, "peaks_that_it_adds_in_that_gap": [{"eV": -2.75, "state": "filled", "states_on_the_near_atoms": 1.4, "mostly_on": ["N297", "O292", "O123"]}, {"eV": -2.31, "state": "filled", "states_on_the_near_atoms": 1.0, "mostly_on": ["N297"]}], "bader_electrons_gained_by_the_electrode": -1.26, "bader_charges": {"N297": -1.4, "Ti118": 2.07, "Ti119": 2.16, "Hf130": 2.66}, "their_changes_from_the_clean_stack": {"Ti118": 0.0, "Ti119": 0.05, "Hf130": -0.09}, "spin_on_the_near_atoms_muB": 0.0, "shift_of_the_oxide's_bands_eV_by_distance_from_that_interface": {"5 Å": 0.09, "8 Å": 0.07, "11 Å": 0.07, "14 Å": 0.08, "18 Å": 0.06}}, "LAK": {"oxide_edges_nearest_the_defect_in_the_clean_stack_eV": {"valence": -2.99, "conduction": 1.81}, "those_edges_as_the_layer_of_defects_shifts_them_eV": {"valence": -2.93, "conduction": 1.87}, "peaks_that_it_adds_in_that_gap": [{"eV": -2.72, "state": "filled", "states_on_the_near_atoms": 0.9, "mostly_on": ["N297", "O123"]}, {"eV": -2.01, "state": "filled", "states_on_the_near_atoms": 2.3, "mostly_on": ["N297", "O292"]}], "bader_electrons_gained_by_the_electrode": -1.25, "bader_charges": {"N297": -1.4, "Ti118": 2.07, "Ti119": 2.14, "Hf130": 2.67}, "their_changes_from_the_clean_stack": {"Ti118": -0.02, "Ti119": 0.04, "Hf130": -0.08}, "spin_on_the_near_atoms_muB": 0.0, "shift_of_the_oxide's_bands_eV_by_distance_from_that_interface": {"5 Å": 0.04, "8 Å": 0.03, "11 Å": 0.03, "14 Å": 0.04, "18 Å": 0.02}}, "r²SCAN": {"oxide_edges_nearest_the_defect_in_the_clean_stack_eV": {"valence": -2.87, "conduction": 1.71}, "those_edges_as_the_layer_of_defects_shifts_them_eV": {"valence": -2.81, "conduction": 1.77}, "peaks_that_it_adds_in_that_gap": [{"eV": -2.6, "state": "filled", "states_on_the_near_atoms": 0.9, "mostly_on": ["N297", "O123"]}, {"eV": -1.9, "state": "filled", "states_on_the_near_atoms": 2.2, "mostly_on": ["N297", "O292"]}], "bader_electrons_gained_by_the_electrode": -1.2, "bader_charges": {"N297": -1.36, "Ti118": 2.01, "Ti119": 2.09, "Hf130": 2.61}, "their_changes_from_the_clean_stack": {"Ti118": -0.01, "Ti119": 0.05, "Hf130": -0.08}, "spin_on_the_near_atoms_muB": 0.0, "shift_of_the_oxide's_bands_eV_by_distance_from_that_interface": {"5 Å": 0.04, "8 Å": 0.03, "11 Å": 0.03, "14 Å": 0.04, "18 Å": 0.02}}, "PBEsol": {"oxide_edges_nearest_the_defect_in_the_clean_stack_eV": {"valence": -2.5, "conduction": 1.47}, "those_edges_as_the_layer_of_defects_shifts_them_eV": {"valence": -2.45, "conduction": 1.52}, "peaks_that_it_adds_in_that_gap": [{"eV": -2.31, "state": "filled", "states_on_the_near_atoms": 0.9, "mostly_on": ["N297", "O123"]}, {"eV": -1.64, "state": "filled", "states_on_the_near_atoms": 2.1, "mostly_on": ["N297", "O292"]}], "bader_electrons_gained_by_the_electrode": -1.16, "bader_charges": {"N297": -1.29, "Ti118": 1.91, "Ti119": 1.98, "Hf130": 2.5}, "their_changes_from_the_clean_stack": {"Ti118": 0.0, "Ti119": 0.05, "Hf130": -0.09}, "spin_on_the_near_atoms_muB": 0.0, "shift_of_the_oxide's_bands_eV_by_distance_from_that_interface": {"5 Å": 0.03, "8 Å": 0.02, "11 Å": 0.02, "14 Å": 0.03, "18 Å": 0.01}}}, "run_times": ["survey of an interstitial's places with the learned potential PET-MAD (297 atoms): 283 s on 16 vCPUs (Intel Xeon).", "search of the defect's forms with the learned potential PET-MAD (297 atoms): 428 s on 16 vCPUs (AMD EPYC).", "relaxation with r²SCAN, 11 runs (296 to 297 atoms): 136 to 677 s each on 16 vCPUs (AMD EPYC).", "single point with r²SCAN, 4 runs (296 to 297 atoms): 256 to 1,333 s each on 32 vCPUs (AMD EPYC).", "relaxations with a learned potential, and not DFT (297 atoms): 11 s on one shared H100.", "single point with HSE06 (296 atoms): 221 s on one H100.", "single point with HSE06 (297 atoms): 300 s on one H200.", "single point with LAK, 2 runs (296 to 297 atoms): 731 to 1,253 s each on 32 vCPUs (AMD EPYC).", "single point with PBEsol, 2 runs (296 to 297 atoms): 474 to 933 s each on 32 vCPUs (AMD EPYC)."]}